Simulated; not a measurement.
{"formula": "C22H24N4O4Zn", "space_group": "P-1", "property": "point defect", "of": {"defect": "Cl on O's site", "site": ["O", "2i", 0.164, 0.1614, 0.0329]}, "method": {"name": "r²SCAN+rVV10 supercell at one k-point, searched from several starting structures in PBEsol, relaxed in VASP, given its energies by single points in our DFT code, corrected for its size, and set against HSE06's band edges", "program": "VASP 6.6.1 for the supercells' structures, with our DFT code for their energies, our DFT code for the band edges and the permittivity, and pydefect 0.10.1 for the correction", "known_error": "Twenty donors' levels were 0.15 eV from measured ones on average, but the seven deeper than 0.1 eV were 0.4 off and the worst 1.4; formation energies were 0.5 eV off for Schottky and Frenkel pairs, nearly all in halides, and a like calculation of neutral oxygen vacancies was 0.8 eV off. All those tests but the oxygen vacancies' had VASP's energies for the supercells, and not our DFT code's. The cells weren't relaxed again in our DFT code, which would usually change the energies only slightly."}, "notes": ["The remaining notes are on the crystal's structure and ground state.", "The gap in r²SCAN+rVV10 is typically 20 to 30% too narrow, by our tests."], "caution": "Some of these results are doubtful; see the notes after them.", "values": {"host_band_gap_eV": 2.87, "stable_charges": [1, 0], "further_charges_may_be_stable": true, "transition_levels": [{"charges": "+1/0", "above_valence_band_eV": null, "below_conduction_band_eV": null}], "formation_energy_with_fermi_level_at_valence_band_top_eV": {"+1": 0.86, "0": null}, "formation_energy_with_fermi_level_in_mid_gap_eV": 2.29, "growth_for_these_energies": {"chemical_potentials_from_elements_at_0_K_eV": {"Cl": -2.49, "O": -2.62}, "in_equilibrium_with": ["the phases into which the crystal would decompose, in its place", "elemental C", "solid CH₄ from the Materials Project", "solid NH₃ from the Materials Project", "solid ZnO from the Materials Project", "solid NH₃·H₂O", "solid Zn₂(NH₃)₂(NH₂)₃Cl from OQMD"]}}, "structure": {"cell": {"a": 6.877, "b": 8.17, "c": 9.803, "alpha": 82.42, "beta": 73.13, "gamma": 75.07}, "sites": [["N", "2i", 0.0771, 0.0431, 0.4933], ["N", "2i", 0.2708, 0.8917, 0.8213], ["H", "2i", 0.0796, 0.6785, 0.4084], ["H", "2i", 0.0772, 0.4793, 0.3533], ["H", "2i", 0.0952, 0.7566, 0.7658], ["H", "2i", 0.162, 0.4688, 0.7777], ["H", "2i", 0.1966, 0.956, 0.2887], ["H", "2i", 0.2992, 0.5689, 0.2829], ["H", "2i", 0.3273, 0.3784, 0.0942], ["H", "2i", 0.3037, 0.2391, 0.5286], ["H", "2i", 0.35, 0.5, 0.9281], ["H", "2i", 0.3652, 0.6577, 0.5417], ["H", "2i", 0.471, 0.0169, 0.862], ["H", "2i", 0.5148, 0.2943, 0.9408], ["Zn", "1a", 0, 0, 0], ["C", "2i", 0.0409, 0.696, 0.2], ["C", "2i", 0.1145, 0.3577, 0.8369], ["C", "2i", 0.1287, 0.5972, 0.3184], ["C", "2i", 0.2018, 0.2901, 0.9511], ["C", "2i", 0.2113, 0.0284, 0.37], ["C", "2i", 0.2445, 0.7916, 0.734], ["C", "2i", 0.3566, 0.3727, 0.9793], ["C", "2i", 0.3956, 0.7379, 0.6093], ["C", "2i", 0.3915, 0.1019, 0.3382], ["C", "2i", 0.4216, 0.2061, 0.4293], ["C", "2i", 0.4506, 0.9405, 0.787], ["O", "2i", 0.1168, 0.8218, 0.1417], ["O", "2i", 0.164, 0.1614, 0.0329]], "relaxed_in": "r²SCAN+rVV10", "starting_structure": "a measured one from the Crystallography Open Database"}, "ground_state": {"method": "r²SCAN+rVV10", "program": "our DFT code", "energy_above_hull_meV_per_atom": 207, "magnetic_order": "none"}, "notes_on_the_results": {"notes": ["Charges from +1 to −1 were calculated, in a supercell of 110 atoms whose images lie 9.2 Å apart. There, at one mean-value k-point, away from Γ, VASP relaxed ten defect structures with PBEsol, and then, with r²SCAN+rVV10, the best at each charge that the defect held. A relaxation stops, often at its first step in the second functional, once it is predicted to gain under 4 meV more in the first or 8 meV in the second, and that gain is counted. One that runs out of steps may have up to 50 meV left. The size correction (after Kumagai and Oba) uses a static permittivity of 3.2 to 5.0 by axis. Of two sites it is on the one that is lowest at a charge of +1, by 0.02 eV in PBEsol. Its other charges were started only there, and on another site its levels may differ.", "Aligned by the mean electrostatic potential, HSE06's valence-band top lies 0.62 eV below r²SCAN+rVV10's, and its conduction-band bottom 0.41 eV above r²SCAN+rVV10's, whose gap is 1.84 eV with the supercell's settings. Unless it is said below, a deep level stays put while those edges move, so its depth changes by that edge's shift.", "The formation energies and levels are from single points in our DFT code with r²SCAN+rVV10, at the same k-point, on the structures that VASP relaxed: the perfect cell's and the defect's at a charge of +1. The elements' energies are our DFT code's too, as the chemical potentials are. The structures, the spins, the orbitals that decide which states count and the band masses are VASP's. So are r²SCAN's own gap and band edges above.", "The level (+1/0) isn't settled: at a charge of 0, no state was found that holds its electron, but with a calculated band mass of 4.6 free-electron masses that would be bound too tightly for a hydrogen-like model. It isn't known whether the defect can turn negative.", "At a charge of +1, it has 1 C at 1.73 Å, where O had 1 C at 1.27 Å, and lies 0.5 Å off the site, and 2 H atoms have moved 0.8 to 0.9 Å away from the defect's site.", "By these energies the crystal can't form from H₂, N₂ and O₂ at 1000 K and 1 bar (−0.71 eV for H, −1.03 eV for N and −1.10 eV for O), so, of the growths that its competing phases allow, the one that needs the least of those gases is taken, whether or not it is the best. These energies put the crystal 207 meV per atom above its competing phases of other formulas, so it is taken as level with them, which narrows the chemical potentials' range or fixes them.", "At a charge of −1 the extra electrons spread widely from each of the search's usual starting structures that settled in PBEsol, whose conduction band lies too low. So three distorted starting structures were relaxed again at a k-point where that band lies 0.10 eV higher. None gave a settled structure with those electrons localised in the gap. A DX centre isn't ruled out.", "These further numbers aren't settled. With a calculated band mass of 4.6 free-electron masses, a hydrogen-like model would bind the electron at a charge of 0 by roughly 4.3 eV, though it doesn't hold for so tight an orbit.", "These numbers aren't settled, and are only for information. With the Fermi level at the valence-band top, the formation energy came out at 3.48 eV or less at a charge of 0. A bound isn't a run's energy, but that of the next charge with a weakly bound carrier added.", "No growth is in equilibrium with so unstable a crystal. Its own atoms' chemical potentials are on average 0.21 eV higher than those that are used, and one element's may be many times that, which would shift the formation energies, but not the levels. The supercell's shape and volume were held, and the strain around this Cl reaches its images, so the formation energies may be too high or too low.", "Only the nearest neighbours are listed, so longer bonds may be left out. HSE06 often makes so wide a gap too narrow, by a few tenths of an eV or, in the widest, by over 2 eV, so levels may lie further from one edge or both than is given, and one just inside the true gap may be missed. The edges' error also passes into the formation energies of charged states, and of those with a shallow or localised carrier.", "The remaining notes are on the crystal's structure and ground state.", "Its volume ends 7% smaller than in the measured structure from which it began. The calculation leaves out thermal and zero-point expansion."]}, "run_times": {"this_property": ["Our DFT code, r²SCAN single point, 2 runs (55 atoms): 8 s (18 k-points) and 20 s (96 k-points) on 16 vCPUs (AMD EPYC).", "Our DFT code, r²SCAN single point with band energies, 3 runs (55 atoms): from 11 s (18 k-points, bands at 30 k-points) to 22 s (18 k-points, bands at 92 k-points) on 16 vCPUs, summing to 48 s.", "Our DFT code, HSE06 single point with band energies (55 atoms, 18 k-points, bands at 2 k-points): 3.2 min on 32 vCPUs (Intel Xeon).", "Our DFT code, r²SCAN DFPT Γ-point phonons, permittivity and Born charges with their ground state (55 atoms, 32 k-points, further k-points of its own for the field's response): 3.3 min on 16 vCPUs (Intel Xeon).", "pydefect, finite-size charge corrections, 9 runs: 2 to 3 s each on 4 vCPUs, summing to 23 s.", "Our DFT code, r²SCAN+rVV10 single point, 2 runs (110 atoms, 1 k-point): 44 s and 52 s (charged cell) on 4 vCPUs (Intel Xeon).", "Our DFT code, r²SCAN+rVV10 single point with band energies (55 atoms, 48 k-points, bands at 4 k-points): 89 s on 4 vCPUs (Intel Xeon).", "Its runs, timed or not, include those on the perfect crystal, and any on an element, but not those behind its hull of competing phases."]}}